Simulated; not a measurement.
{"formula": "AgOF2", "space_group": "C2", "property": "electric field gradients and quadrupole couplings", "method": {"name": "r²SCAN+rVV10", "program": "dft", "known_error": "In our tests on 74 crystals, none a known magnet or with a U, 83 quadrupole couplings lay typically 10% from the measured ones, but small ones can be far off, and in four salts with nearly degenerate d orbitals Fe's Mössbauer splittings were mostly 1.6 to 3 times too large."}, "notes": ["The gradients are for atoms at rest. Vzz is the tensor's principal value of largest size. A coupling is the size of eQVzz/h, for the isotope's tabulated quadrupole moment Q (Stone, IAEA, INDC(NDS)-0833, 2021). A site's number counts its element's sites in the structure's order.", "The gradients are those of the magnetic state, whose order, uneven filling of the orbitals or slight distortion can give a site a gradient or an asymmetry that the structure's symmetry forbids. Where it makes a site's atoms differ, the largest is given. An NQR line leaves out the hyperfine field of that order, which would split it.", "The remaining notes are on the crystal's structure and ground state.", "Without a U, the gap in r²SCAN+rVV10 of a compound with moments on an open d shell can be several times too narrow.", "r²SCAN+rVV10 can choose the wrong magnetic order, or give one to a crystal that really has none."], "caution": "Some of these results are doubtful; see the notes after them.", "structure": {"cell": {"a": 11.912, "b": 3.811, "c": 5.795, "beta": 93.15}, "sites": [["Ag", "4c", 0.2489, 0, 0.2465], ["O", "4c", 0.0012, 0.3937, 0.3962], ["F", "4c", 0.1693, 0.5892, 0.0597], ["F", "4c", 0.1748, 0.9049, 0.5604]], "relaxed_in": "r²SCAN+rVV10", "starting_structure": "a calculated one from the Alexandria database"}, "values": {"sites": {"Ag": {"Vzz_1e21_V_per_m2": -10.5, "asymmetry": 0.5}, "O": {"Vzz_1e21_V_per_m2": 14.2, "asymmetry": 0.07, "Vzz_axis": "along c (towards a neighbouring O)", "isotope": "17O", "quadrupole_coupling_size_MHz": 8.81, "highest_NQR_line_MHz": 2.64}, "F1": {"Vzz_1e21_V_per_m2": -9.94, "asymmetry": 0.85}, "F2": {"Vzz_1e21_V_per_m2": 12.2, "asymmetry": 0.67}}}, "ground_state": {"method": "r²SCAN+rVV10", "program": "dft", "energy_above_hull_meV_per_atom": 79, "magnetic_order": "antiferromagnetic"}, "notes_on_the_results": {"notes": ["By Löwdin's projections, O's p orbital along the axis of Vzz holds 1.17 electrons, and the two across it 1.49 each on average. These counts move charge from anions to cations, so they compare only between sites with like neighbours, and to about 0.03 electron. In our tests such counts followed large changes of a gradient, but not always those of about 10%.", "Where the asymmetry is near 1, Vzz's sign and axis say little.", "The remaining notes are on the crystal's structure and ground state.", "The crystal's relaxation began in space group P1 with 8 atoms in the primitive cell, and ended within 0.03 Å of the higher symmetry of space group C2."]}, "run_times": {"this_property": ["r²SCAN+rVV10 single point with electric field gradients (16 atoms, 180 k-points, spin-polarised): 43 s on 16 vCPUs (AMD EPYC).", "r²SCAN+rVV10 single point (16 atoms, 180 k-points, spin-polarised): 56 s on 16 vCPUs (AMD EPYC).", "Together these used 26 vCPU-minutes."]}}